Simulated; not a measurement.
{"formula": "Mg3Ir", "space_group": "P6_3/mmc", "property": "plasma frequency and Fermi velocity", "method": {"name": "r²SCAN", "program": "The DFT code and BoltzTraP2 26.3.1", "known_error": "In our tests on 28 metals, its plasma frequencies missed the measured ones by 13% in the median and were mostly too high, most of all in the magnets Fe and FeSn, at 1.7 and 2.6 times the measured."}, "notes": ["BoltzTraP2 interpolated the bands from 1848 irreducible k-points. The sums over the Fermi surface are at 300 K, without spin–orbit coupling. The plasma frequency is Drude's, unscreened. All electrons are taken to have one mean free path λ, which isn't calculated. Correlations that make electrons heavier are left out.", "The remaining notes are on the crystal's structure and ground state.", "A real form can lie above another if it is made at high pressure or temperature. DFT can also misrank two forms, as r²SCAN puts rutile above anatase, and hcp Co above bcc."], "caution": "The crystal's structure or ground state is in some doubt; see the notes after the results.", "values": {"plasma_frequency_eV": 4.95, "rms_fermi_velocity_1e5_m_per_s": 7.1, "resistivity_times_mean_free_path_1e-16_ohm_m2": 15.3, "lowest_plasma_frequency_eV": 4.83, "highest_plasma_frequency_eV": 5.19, "resistivity_times_mean_free_path_along_best_axis_1e-16_ohm_m2": 13.4, "resistivity_times_mean_free_path_along_worst_axis_1e-16_ohm_m2": 16.5}, "structure": {"cell": {"a": 4.551, "c": 8.207}, "sites": [["Mg", "2b", 0, 0, 0.25], ["Mg", "4f", "1/3", "2/3", 0.5779], ["Ir", "2c", "1/3", "2/3", 0.25]], "relaxed_in": "r²SCAN", "starting_structure": "a calculated one from the Materials Project"}, "ground_state": {"method": "r²SCAN", "program": "dft", "energy_above_hull_meV_per_atom": 16, "magnetic_order": "none"}, "notes_on_the_results": {"notes": ["The plasma frequency is 4.83 eV in the ab plane and 5.19 along c, with a root mean square of 4.95. On their own k-mesh, these sums have 0.34 states per eV and atom at the Fermi level.", "The resistivity times λ is 16.5 × 10⁻¹⁶ Ω m² in the ab plane and 13.4 along c, with a harmonic mean of 15.3.", "The remaining notes are on the crystal's structure and ground state.", "The crystal lies 16 meV per atom above another structure of this formula, one from the Materials Project in space group P6_3cm."]}, "run_times": {"this_property": ["r²SCAN single point with band energies, 2 runs (8 atoms, 405 k-points): 11 s (bands at 56 k-points) and 15 s (bands at 135 k-points) on 4 vCPUs (AMD EPYC).", "r²SCAN single point with band energies, 7 runs (8 atoms, 405 k-points): from 9 s (bands at 264 k-points) to 28 s (bands at 1,848 k-points) on 16 vCPUs (AMD EPYC), summing to 91 s.", "BoltzTraP2, band interpolation and Boltzmann transport, 5 runs (8 atoms, 5 bands): from 11 s (56 irreducible k-points) to 46 s (1,848 irreducible k-points) on 4 vCPUs (AMD EPYC), summing to 1.8 min.", "Together these used 33 vCPU-minutes."]}}